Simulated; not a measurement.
{"formula": "RbLiHg2F8", "space_group": "P-1", "property": "refractive index and optical absorption", "method": {"name": "r²SCAN by independent particles, moved to HSE06's gap, without excitons, local fields, phonons or spin–orbit coupling", "program": "dft", "known_error": "We have no test on magnets, and in our tests on 54 other crystals with direct gaps over 1.2 eV, it missed the refractive index measured below the gap by 3% on average."}, "notes": ["The onsets share the error of HSE06's gap. We have no test on such magnets, and in our tests on 44 magnetic insulators of 3d metals HSE06 missed the measured gap by 0.7 eV on average.", "Coordinates of k are in the reciprocal axes of the conventional cell.", "The remaining notes are on the crystal's structure and ground state.", "r²SCAN can choose the wrong magnetic order, or give one to a crystal that really has none."], "caution": "Some of these results are doubtful; see the notes after them.", "structure": {"cell": {"a": 3.719, "b": 4.811, "c": 10.993, "alpha": 90.15, "beta": 86.01, "gamma": 95.83}, "sites": [["Rb", "1a", 0, 0, 0], ["Li", "1b", 0, 0, 0.5], ["Hg", "2i", 0.5103, 0.497, 0.2975], ["F", "2i", 0.0435, 0.2655, 0.3703], ["F", "2i", 0.0281, 0.2809, 0.7817], ["F", "2i", 0.5088, 0.7803, 0.437], ["F", "2i", 0.4942, 0.7421, 0.8569]], "relaxed_in": "r²SCAN", "starting_structure": "a calculated one from the Alexandria database"}, "values": {"refractive_index_at_long_wavelengths": 1.77, "electronic_permittivity": 3.12, "refractive_index_at_589_nm": 2.11, "refractive_index_at_589_nm_by_polarisation": {"at 52° from a": 1.5, "at 39° from a": 2.01, "at 41° from c": 2.66}, "birefringence_at_long_wavelengths": 0.498, "birefringence_at_589_nm": 1.158, "abbe_number": null, "onset_of_direct_absorption_at_1_per_μm_eV": 2.36, "onset_above_band_gap_eV": 0.14, "onset_of_direct_absorption_at_10_per_μm_eV": 2.36, "direct_absorption_at_589_nm_per_μm": 0, "efficiency_of_an_ideal_solar_cell_0.5_μm_thick_by_direct_absorption_percent": 5.4}, "ground_state": {"method": "r²SCAN", "program": "dft", "energy_above_hull_meV_per_atom": 41, "magnetic_order": "antiferromagnetic"}, "notes_on_the_results": {"notes": ["Every transition is moved up by 1.30 eV, which makes the least direct gap 2.36 eV, as in HSE06. The band gap in HSE06 is 2.22 eV, and without phonons nothing is absorbed between the two.", "The transition across r²SCAN's least direct gap, at the zone-boundary point k = (0.5, −0.5, 0), is weak: its Kane energy 2|p|²/m is 0.07 eV, as a mean over polarisations. The first transition at that point whose mean Kane energy is 1 eV or more lies 2.55 eV higher. But absorption is strong just above that gap, so the transition across the least direct gap doesn't describe the edge.", "Up to 9 eV, the mean ε₂, smoothed by 0.1 eV, has peaks of 2.1 at 4.2 eV and 6.1 at 5.0 eV.", "The mean index doesn't rise from 656 nm to 486, where it is 1.95 and 1.03, so it has no Abbe number.", "Sunlight (AM1.5G) offers 10.3 mA/cm² above the band gap of 2.22 eV, of which a film 500 nm thick on a mirror, with no reflection at its front, absorbs 3.1 by direct transitions. With only the radiative loss of a perfect absorber with that gap, a film's efficiency would be 5.4%. That is as uncertain as the absorption near the edge.", "The shift exceeds the gap that it corrects, so the strength of the absorption near the edge is uncertain. Where that absorption is strong, the index is uncertain too, even at long wavelengths. In a magnet one shift for all transitions is crude, and those within an ion's own shell, which colour many such crystals, are missing. If p, d or f levels of Hg form a band edge, spin–orbit coupling mixes them, which can brighten a weak or forbidden transition, though not one that parity forbids.", "The remaining notes are on the crystal's structure and ground state.", "The crystal's relaxation moved far from the starting structure.", "At its size, the gap in r²SCAN is typically 20 to 40% too narrow, by our tests, and can be under half the real one."]}, "run_times": {"this_property": ["HSE06 single point with band energies (12 atoms, 36 k-points, bands at 7 k-points, spin-polarised): 55 s on 16 vCPUs (Intel Xeon).", "r²SCAN single point with independent-particle optics (12 atoms, 210 k-points, 105-point k-mesh for the optics, 95 bands, k·p interpolation between the k-points, spin-polarised): 58 s on 16 vCPUs (Intel Xeon).", "r²SCAN single point with independent-particle optics (12 atoms, 210 k-points, 1 k-point for the optics, 17 empty bands, spin-polarised): 82 s on 16 vCPUs (Intel Xeon).", "Together these used 52 vCPU-minutes."]}}